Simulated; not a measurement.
{"formula": "Fe2RuI8", "space_group": "C2/m", "property": "Mössbauer parameters", "of": {"nucleus": "99Ru"}, "method": {"name": "r²SCAN+rVV10", "program": "dft", "known_error": "In our tests its isomer shifts missed 11 measured ones by 0.06 mm/s on average, of a range of 1.9."}, "notes": ["The hyperfine field rests on the calculated magnetic order, leaves out its orbital and dipolar parts, which can be as large, and isn't given as a value. In our tests on two oxides, with parallel spins, it was 0.9 and 2.9 times the measured one.", "The isomer shift is against Ru metal, from the density at the nucleus by a straight line that is fitted to the measured shifts of 11 sites. Four of those are complex ions, which we calculated in salts of our own choice. We haven't compared this nucleus's calculated couplings with measured ones.", "Spin–orbit coupling is left out, which can move the gradients at and beside I. In our tests it moved some heavy elements' by next to nothing, and Bi's in Bi₂Se₃ by over half.", "The gradients are those of the magnetic state, whose order, uneven filling of the orbitals or slight distortion can give a site a gradient or an asymmetry that the structure's symmetry forbids.", "The gradient at Ru depends on how its open d shell is filled, which spin–orbit coupling, left out here, can change. In our tests on four salts of Fe with nearly degenerate d orbitals, the splittings were mostly 1.6 to 3 times too large.", "The remaining notes are on the crystal's structure and ground state.", "The magnetic orders were compared without spin–orbit coupling, which is strong on Ru, and can change which is lowest.", "r²SCAN+U+rVV10 can choose the wrong magnetic order, or give one to a crystal that really has none."], "caution": "The crystal's structure or ground state is in some doubt; see the notes after the results.", "structure": {"cell": {"a": 14.138, "b": 8.467, "c": 6.591, "beta": 89.82}, "sites": [["Fe", "4i", 0.1606, 0, 0.3856], ["Ru", "2a", 0, 0, 0], ["I", "4i", 0.1632, 0, 0.7823], ["I", "4i", 0.3347, 0, 0.3006], ["I", "8j", 0.0727, 0.2377, 0.2314]], "relaxed_in": "r²SCAN+U+rVV10 (U = 2.5 eV on Fe)", "starting_structure": "a calculated one from the Alexandria database"}, "values": {"sites": {"Ru": {"isomer_shift_mm_per_s": -0.84, "quadrupole_coupling_mm_per_s": -0.43, "Vzz_1e21_V_per_m2": -5.52, "asymmetry": 0.61, "Vzz_axis": "towards a neighbouring I", "contact_hyperfine_field_T": null}}}, "ground_state": {"method": "r²SCAN+U+rVV10", "program": "dft", "energy_above_hull_meV_per_atom": 101, "magnetic_order": "antiferromagnetic"}, "notes_on_the_results": {"notes": ["The parameters are for atoms at rest. Velocities are for the γ ray of 89.4 keV. They are calculated without the U, on the structure and in the magnetic order that r²SCAN+U+rVV10 gave. The coupling is eQVzz, for the excited level's tabulated quadrupole moment Q of +231 mb (Stone, IAEA, INDC(NDS)-0833, 2021).", "At Ru the calculation gives a contact hyperfine field of size 5.0 T.", "By Löwdin's projections, Ru's d orbitals hold 7.37 electrons, and dxy + dx²−y² − (dxz + dyz)/2 − dz² is −0.13, with z along the axis of Vzz. These counts move charge from anions to cations, so they compare only between sites with like neighbours, and to about 0.03 electron. A positive imbalance makes Vzz more positive, but uneven p orbitals, which aren't counted, often outweigh it.", "The remaining notes are on the crystal's structure and ground state.", "The electrons with a U may settle in several states, and this is the lowest that a search found in this cell.", "The ground state's band edges weren't searched for again with spin–orbit coupling, so its gap with that may be too wide.", "The crystal has moments on Ru, which has no U, and in our tests on such compounds the gap in r²SCAN+U+rVV10 was typically a third of HSE06's."]}, "run_times": {"this_property": ["r²SCAN+rVV10 single point, 3 runs (22 atoms, spin-polarised): from 50 s (12 k-points) to 1.9 min (48 k-points) on 16 vCPUs (AMD EPYC), summing to 4.2 min.", "r²SCAN+rVV10 single point with electric field gradients (22 atoms, 48 k-points, spin-polarised): 94 s on 16 vCPUs (AMD EPYC).", "Together these used 92 vCPU-minutes."]}}